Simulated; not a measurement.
{"material": "amorphous Si₀.₆Nb₀.₄O₁.₆N₀.₄ on GaN", "family": "amorphous insulators on GaN and silicon carbide", "design": {"channel": "GaN", "host": "Si", "guest": "Nb", "share": 0.4, "nitrogen": 0.2}, "what": "one periodic stack of amorphous Si₀.₆Nb₀.₄O₁.₆N₀.₄ and GaN(0001), with two interfaces", "formula": "Ga120Nb16H18N138O70Si24", "method": "Quenched from the melt with the learned potential PET-MAD, and partly relaxed in r²SCAN with the channel's inner planes held. The barriers use this stack's line-up, HSE06 edges for the channel, and dielectric-dependent PBE0 edges for the vibrating glass. The channel is two mirrored halves, whose backs are capped with hydrogen and face each other across a gap.", "check_against_measurements": {"summary": "Barriers for holes were compared with 18 photoemission values from three groups, mostly of simple oxides on GaN. A change of insulator within one group's values was 0.63 eV off, against 1.03 eV for predicting no change, but among the metal oxides alone it was hardly better than predicting no change. Barriers for electrons failed the same check (1.6 eV off, no better than no change), and oxynitrides, the interface's own dipole and the other properties are unchecked.", "properties": {"barrier for holes": {"bar": "missed, with an error in a change of 0.63 eV, where 0.5 was allowed and predicting no change gives 1.03", "least_change_taken_as_resolved": "0.65 eV"}}, "failed": {"barrier for electrons": "an error in a change of 1.63 eV, against a bar of 0.50 and 1.60 for predicting no change"}}, "known_limit": "Against 12 measured cases on GaN and SiC, ten of this method's conduction edges were within about 0.8 eV, as often high as low. MgO's was about 3 eV too low, and that of an oxide of Al and Ti 1.5 eV too high. So a change in the barrier for electrons between insulators was no better than predicting none.", "caveats": ["By our own rule, a cell is partly crystallised if its cations' strongest Bragg peak is over half a perfect crystal's. Glassy ones have 0.15 to 0.4 of it, and some lie between.", "The hybrid's gaps of these glasses can miss those of real films by about 2 eV either way. Silica's is 9.9 eV against a measured 8.9 (Afanas'ev and Stesmans, 2000), and MgO's barriers on GaN are 2.3 eV for holes and 0.1 for electrons, against a measured 1.2 and 2.8 (Supardan and colleagues, 2019)."], "against_photoemission": "This very pair wasn't compared. In the check's SiO₂ on GaN, the barrier for holes is within 0.1 eV of the median of 2 series of measurements (whose values span 1.2 eV). Nitrogen moves the valence edge, and this design may miss by another amount.", "quench_ps": 13.8, "partly_crystallised": false, "strongest_bragg_peak_of_the_cations": 0.22, "barriers_ev": {"electrons": 1.07, "holes": 0.971}, "r2scan_gap_at_one_k_point_ev": 1.397, "largest_force_left_ev_angstrom": 0.107, "structure_from_learned_potential": {"lattice_angstrom": [[9.567, 5.524, 0.0], [-9.567, 5.524, 0.0], [0.0, 0.0, 48.258]], "sites_fractional": [["Ga", 0.0086, 0.5003, 0.5787], ["Ga", 0.1665, 0.8314, 0.5818], ["Ga", 0.0017, 0.002, 0.5803], ["Ga", 0.1694, 0.334, 0.5833], ["Ga", 0.3376, 0.6724, 0.5806], ["Ga", 0.3369, 0.1645, 0.5821], ["Ga", 0.5016, 0.5012, 0.5809], ["Ga", 0.6677, 0.8337, 0.5799], ["Ga", 0.5063, 0.0035, 0.5824], ["Ga", 0.6763, 0.3381, 0.5827], ["Ga", 0.8366, 0.6672, 0.5805], ["Ga", 0.8383, 0.1692, 0.581], ["N", 0.1724, 0.6707, 0.567], ["N", 0.3358, 0.9982, 0.5693], ["N", 0.1721, 0.17, 0.5686], ["N", 0.333, 0.5015, 0.5693], ["N", 0.5028, 0.8366, 0.5671], ["N", 0.5039, 0.3331, 0.5697], ["N", 0.6686, 0.6663, 0.5673], ["N", 0.8347, 0.0001, 0.568], ["N", 0.6697, 0.1682, 0.5683], ["N", 0.8419, 0.5051, 0.5673], ["N", 0.0026, 0.8356, 0.5683], ["N", 0.0073, 0.3326, 0.5668], ["Ga", 0.1676, 0.6675, 0.5271], ["Ga", 0.3339, 0.9995, 0.5282], ["Ga", 0.1678, 0.1679, 0.5279], ["Ga", 0.3325, 0.4998, 0.528], ["Ga", 0.5002, 0.8341, 0.5272], ["Ga", 0.5009, 0.333, 0.5283], ["Ga", 0.6669, 0.6666, 0.5273], ["Ga", 0.8334, 0.0003, 0.5274], ["Ga", 0.6669, 0.1667, 0.528], ["Ga", 0.8341, 0.5005, 0.5273], ["Ga", 0.0004, 0.8334, 0.5276], ["Ga", 0.0013, 0.3328, 0.5271], ["N", 0.0, 0.5, 0.5143], ["N", 0.1667, 0.8333, 0.5143], ["N", 0.0, 0.0, 0.5143], ["N", 0.1667, 0.3333, 0.5143], ["N", 0.3333, 0.6667, 0.5143], ["N", 0.3333, 0.1667, 0.5143], ["N", 0.5, 0.5, 0.5143], ["N", 0.6667, 0.8333, 0.5143], ["N", 0.5, 0.0, 0.5143], ["N", 0.6667, 0.3333, 0.5143], ["N", 0.8333, 0.6667, 0.5143], ["N", 0.8333, 0.1667, 0.5143], ["Ga", 0.0, 0.5, 0.4738], ["Ga", 0.1667, 0.8333, 0.4738], ["Ga", 0.0, 0.0, 0.4738], ["Ga", 0.1667, 0.3333, 0.4738], ["Ga", 0.3333, 0.6667, 0.4738], ["Ga", 0.3333, 0.1667, 0.4738], ["Ga", 0.5, 0.5, 0.4738], ["Ga", 0.6667, 0.8333, 0.4738], ["Ga", 0.5, 0.0, 0.4738], ["Ga", 0.6667, 0.3333, 0.4738], ["Ga", 0.8333, 0.6667, 0.4738], ["Ga", 0.8333, 0.1667, 0.4738], ["N", 0.1667, 0.6667, 0.4605], ["N", 0.3333, 1.0, 0.4605], ["N", 0.1667, 0.1667, 0.4605], ["N", 0.3333, 0.5, 0.4605], ["N", 0.5, 0.8333, 0.4605], ["N", 0.5, 0.3333, 0.4605], ["N", 0.6667, 0.6667, 0.4605], ["N", 0.8333, 1.0, 0.4605], ["N", 0.6667, 0.1667, 0.4605], ["N", 0.8333, 0.5, 0.4605], ["N", 0.0, 0.8333, 0.4605], ["N", 1.0, 0.3333, 0.4605], ["Ga", 0.1667, 0.6667, 0.42], ["Ga", 0.3333, 1.0, 0.42], ["Ga", 0.1667, 0.1667, 0.42], ["Ga", 0.3333, 0.5, 0.42], ["Ga", 0.5, 0.8333, 0.42], ["Ga", 0.5, 0.3333, 0.42], ["Ga", 0.6667, 0.6667, 0.42], ["Ga", 0.8333, 1.0, 0.42], ["Ga", 0.6667, 0.1667, 0.42], ["Ga", 0.8333, 0.5, 0.42], ["Ga", 0.0, 0.8333, 0.42], ["Ga", 1.0, 0.3333, 0.42], ["N", 0.0, 0.5, 0.4067], ["N", 0.1667, 0.8333, 0.4067], ["N", 0.0, 0.0, 0.4067], ["N", 0.1667, 0.3333, 0.4067], ["N", 0.3333, 0.6667, 0.4067], ["N", 0.3333, 0.1667, 0.4067], ["N", 0.5, 0.5, 0.4067], ["N", 0.6667, 0.8333, 0.4067], ["N", 0.5, 0.0, 0.4067], ["N", 0.6667, 0.3333, 0.4067], ["N", 0.8333, 0.6667, 0.4067], ["N", 0.8333, 0.1667, 0.4067], ["Ga", 0.0, 0.5, 0.3661], ["Ga", 0.1667, 0.8333, 0.3661], ["Ga", 0.0, 0.0, 0.3661], ["Ga", 0.1667, 0.3333, 0.3661], ["Ga", 0.3333, 0.6667, 0.3661], ["Ga", 0.3333, 0.1667, 0.3661], ["Ga", 0.5, 0.5, 0.3661], ["Ga", 0.6667, 0.8333, 0.3661], ["Ga", 0.5, 0.0, 0.3661], ["Ga", 0.6667, 0.3333, 0.3661], ["Ga", 0.8333, 0.6667, 0.3661], ["Ga", 0.8333, 0.1667, 0.3661], ["N", 0.1667, 0.6667, 0.3529], ["N", 0.3333, 1.0, 0.3529], ["N", 0.1667, 0.1667, 0.3529], ["N", 0.3333, 0.5, 0.3529], ["N", 0.5, 0.8333, 0.3529], ["N", 0.5, 0.3333, 0.3529], ["N", 0.6667, 0.6667, 0.3529], ["N", 0.8333, 1.0, 0.3529], ["N", 0.6667, 0.1667, 0.3529], ["N", 0.8333, 0.5, 0.3529], ["N", 0.0, 0.8333, 0.3529], ["N", 1.0, 0.3333, 0.3529], ["H", 0.3333, 1.0, 0.3317], ["H", 0.1667, 0.1667, 0.3317], ["H", 0.3333, 0.5, 0.3317], ["H", 0.5, 0.8333, 0.3317], ["H", 0.6667, 0.6667, 0.3317], ["H", 0.6667, 0.1667, 0.3317], ["H", 0.8333, 0.5, 0.3317], ["H", 0.0, 0.8333, 0.3317], ["H", 1.0, 0.3333, 0.3317], ["Ga", 0.0032, 0.5063, 0.004], ["Ga", 0.1725, 0.8366, 0.0001], ["Ga", 0.0023, 0.0017, 1.0], ["Ga", 0.1689, 0.3376, 0.0003], ["Ga", 0.3366, 0.6669, 0.0027], ["Ga", 0.3323, 0.1684, 0.0005], ["Ga", 0.4987, 0.4983, 0.0002], ["Ga", 0.6663, 0.8339, 0.9984], ["Ga", 0.4991, 0.0016, 0.9986], ["Ga", 0.6717, 0.3342, 0.001], ["Ga", 0.8328, 0.6677, 0.0013], ["Ga", 0.8407, 0.169, 1.0], ["N", 0.1704, 0.6713, 0.0145], ["N", 0.3354, 0.004, 0.0136], ["N", 0.1658, 0.1693, 0.0139], ["N", 0.3343, 0.4997, 0.0148], ["N", 0.5018, 0.8373, 0.0128], ["N", 0.5043, 0.3324, 0.0131], ["N", 0.6651, 0.6673, 0.0127], ["N", 0.8333, 0.9998, 0.0128], ["N", 0.6716, 0.1665, 0.0125], ["N", 0.8341, 0.5012, 0.0149], ["N", 0.003, 0.8343, 0.0126], ["N", 0.0022, 0.3371, 0.0134], ["Ga", 0.1678, 0.6683, 0.0547], ["Ga", 0.334, 0.0008, 0.0538], ["Ga", 0.1665, 0.1669, 0.0539], ["Ga", 0.3334, 0.4994, 0.0545], ["Ga", 0.5011, 0.8347, 0.0535], ["Ga", 0.5004, 0.3331, 0.0537], ["Ga", 0.6659, 0.6668, 0.0535], ["Ga", 0.833, 0.9995, 0.0534], ["Ga", 0.6672, 0.1662, 0.0534], ["Ga", 0.8328, 0.4999, 0.0548], ["Ga", 0.0009, 0.8338, 0.0536], ["Ga", 0.0004, 0.333, 0.0542], ["N", 0.0, 0.5, 0.0671], ["N", 0.1667, 0.8333, 0.0671], ["N", 0.0, 0.0, 0.0671], ["N", 0.1667, 0.3333, 0.0671], ["N", 0.3333, 0.6667, 0.0671], ["N", 0.3333, 0.1667, 0.0671], ["N", 0.5, 0.5, 0.0671], ["N", 0.6667, 0.8333, 0.0671], ["N", 0.5, 0.0, 0.0671], ["N", 0.6667, 0.3333, 0.0671], ["N", 0.8333, 0.6667, 0.0671], ["N", 0.8333, 0.1667, 0.0671], ["Ga", 0.0, 0.5, 0.1076], ["Ga", 0.1667, 0.8333, 0.1076], ["Ga", 0.0, 0.0, 0.1076], ["Ga", 0.1667, 0.3333, 0.1076], ["Ga", 0.3333, 0.6667, 0.1076], ["Ga", 0.3333, 0.1667, 0.1076], ["Ga", 0.5, 0.5, 0.1076], ["Ga", 0.6667, 0.8333, 0.1076], ["Ga", 0.5, 0.0, 0.1076], ["Ga", 0.6667, 0.3333, 0.1076], ["Ga", 0.8333, 0.6667, 0.1076], ["Ga", 0.8333, 0.1667, 0.1076], ["N", 0.1667, 0.6667, 0.1209], ["N", 0.3333, 1.0, 0.1209], ["N", 0.1667, 0.1667, 0.1209], ["N", 0.3333, 0.5, 0.1209], ["N", 0.5, 0.8333, 0.1209], ["N", 0.5, 0.3333, 0.1209], ["N", 0.6667, 0.6667, 0.1209], ["N", 0.8333, 1.0, 0.1209], ["N", 0.6667, 0.1667, 0.1209], ["N", 0.8333, 0.5, 0.1209], ["N", 0.0, 0.8333, 0.1209], ["N", 1.0, 0.3333, 0.1209], ["Ga", 0.1667, 0.6667, 0.1615], ["Ga", 0.3333, 1.0, 0.1615], ["Ga", 0.1667, 0.1667, 0.1615], ["Ga", 0.3333, 0.5, 0.1615], ["Ga", 0.5, 0.8333, 0.1615], ["Ga", 0.5, 0.3333, 0.1615], ["Ga", 0.6667, 0.6667, 0.1615], ["Ga", 0.8333, 1.0, 0.1615], ["Ga", 0.6667, 0.1667, 0.1615], ["Ga", 0.8333, 0.5, 0.1615], ["Ga", 0.0, 0.8333, 0.1615], ["Ga", 1.0, 0.3333, 0.1615], ["N", 0.0, 0.5, 0.1747], ["N", 0.1667, 0.8333, 0.1747], ["N", 0.0, 0.0, 0.1747], ["N", 0.1667, 0.3333, 0.1747], ["N", 0.3333, 0.6667, 0.1747], ["N", 0.3333, 0.1667, 0.1747], ["N", 0.5, 0.5, 0.1747], ["N", 0.6667, 0.8333, 0.1747], ["N", 0.5, 0.0, 0.1747], ["N", 0.6667, 0.3333, 0.1747], ["N", 0.8333, 0.6667, 0.1747], ["N", 0.8333, 0.1667, 0.1747], ["Ga", 0.0, 0.5, 0.2153], ["Ga", 0.1667, 0.8333, 0.2153], ["Ga", 0.0, 0.0, 0.2153], ["Ga", 0.1667, 0.3333, 0.2153], ["Ga", 0.3333, 0.6667, 0.2153], ["Ga", 0.3333, 0.1667, 0.2153], ["Ga", 0.5, 0.5, 0.2153], ["Ga", 0.6667, 0.8333, 0.2153], ["Ga", 0.5, 0.0, 0.2153], ["Ga", 0.6667, 0.3333, 0.2153], ["Ga", 0.8333, 0.6667, 0.2153], ["Ga", 0.8333, 0.1667, 0.2153], ["N", 0.1667, 0.6667, 0.2285], ["N", 0.3333, 1.0, 0.2285], ["N", 0.1667, 0.1667, 0.2285], ["N", 0.3333, 0.5, 0.2285], ["N", 0.5, 0.8333, 0.2285], ["N", 0.5, 0.3333, 0.2285], ["N", 0.6667, 0.6667, 0.2285], ["N", 0.8333, 1.0, 0.2285], ["N", 0.6667, 0.1667, 0.2285], ["N", 0.8333, 0.5, 0.2285], ["N", 0.0, 0.8333, 0.2285], ["N", 1.0, 0.3333, 0.2285], ["H", 0.3333, 1.0, 0.2497], ["H", 0.1667, 0.1667, 0.2497], ["H", 0.3333, 0.5, 0.2497], ["H", 0.5, 0.8333, 0.2497], ["H", 0.6667, 0.6667, 0.2497], ["H", 0.6667, 0.1667, 0.2497], ["H", 0.8333, 0.5, 0.2497], ["H", 0.0, 0.8333, 0.2497], ["H", 1.0, 0.3333, 0.2497], ["Si", 0.5068, 0.8439, 0.6309], ["O", 0.4474, 0.4987, 0.717], ["Nb", 0.3633, 0.462, 0.6524], ["O", 0.6934, 0.8282, 0.8504], ["N", 0.0369, 0.1464, 0.9154], ["O", 0.8129, 0.6739, 0.6189], ["O", 0.5541, 0.331, 0.7106], ["O", 0.8177, 0.4306, 0.8653], ["N", 0.9953, 0.2343, 0.6994], ["Si", 0.8507, 0.5142, 0.9517], ["O", 0.5035, 0.5232, 0.619], ["O", 0.9, 0.787, 0.7614], ["O", 0.16, 0.4844, 0.8151], ["Nb", 0.1869, 0.2198, 0.8827], ["O", 0.216, 0.3233, 0.6237], ["O", 0.2463, 0.1896, 0.8131], ["Nb", 0.409, 0.7746, 0.8874], ["Si", 0.3467, 0.7115, 0.6838], ["Nb", 0.3052, 0.9882, 0.9348], ["O", 0.4513, 0.4517, 0.9642], ["O", 0.1664, 0.3314, 0.7739], ["Nb", 0.3884, 0.0321, 0.865], ["N", 0.1959, 0.9811, 0.7675], ["O", 0.6121, 0.4129, 0.8964], ["O", 0.7267, 0.2597, 0.9067], ["O", 0.3546, 0.7132, 0.6202], ["Si", 0.0242, 0.9428, 0.7628], ["O", 0.4801, 0.1825, 0.9247], ["N", 0.3534, 0.183, 0.8773], ["Si", 0.6826, 0.8624, 0.9294], ["O", 0.5475, 0.7641, 0.9086], ["O", 0.3044, 0.6336, 0.9653], ["O", 0.3122, 0.1271, 0.621], ["O", 0.9427, 0.81, 0.8266], ["Si", 0.4137, 0.3444, 0.7072], ["O", 0.9797, 0.5432, 0.6598], ["O", 0.6633, 0.584, 0.748], ["Si", 0.5226, 0.6708, 0.7958], ["O", 0.4131, 0.227, 0.7726], ["O", 0.825, 0.6319, 0.9642], ["Nb", 0.1433, 0.6538, 0.6423], ["O", 0.5504, 0.5748, 0.6669], ["O", 0.6319, 0.7651, 0.7151], ["O", 0.8291, 0.6979, 0.8786], ["Si", 0.3512, 0.706, 0.7508], ["Si", 0.672, 0.8621, 0.6882], ["O", 0.0053, 0.5383, 0.9638], ["O", 0.7608, 0.2521, 0.7175], ["N", 0.7512, 0.3246, 0.8115], ["N", 0.7379, 0.3614, 0.619], ["O", 0.298, 0.1727, 0.9625], ["Si", 0.6293, 0.2611, 0.7288], ["Si", 0.8172, 0.4072, 0.781], ["Nb", 0.8731, 0.3499, 0.6366], ["Nb", 0.1611, 0.5407, 0.9408], ["O", 0.5066, 0.0659, 0.7991], ["Si", 0.3155, 0.3238, 0.9502], ["O", 0.3592, 0.712, 0.7169], ["O", 0.0223, 0.0255, 0.7913], ["O", 0.3321, 0.6326, 0.8592], ["Nb", 0.2305, 0.1951, 0.7744], ["O", 0.7677, 0.8307, 0.6679], ["N", 0.3204, 0.3034, 0.6761], ["Nb", 0.1103, 0.0015, 0.8284], ["N", 0.2462, 0.9471, 0.8411], ["O", 0.2165, 0.8543, 0.9622], ["O", 0.959, 0.4014, 0.776], ["Nb", 0.6806, 0.6913, 0.6383], ["O", 0.0669, 0.4941, 0.6153], ["N", 0.1658, 0.3393, 0.9598], ["O", 0.8637, 0.1897, 0.9597], ["O", 0.5804, 0.2063, 0.8465], ["Nb", 0.105, 0.1561, 0.7058], ["Si", 0.0114, 0.2418, 0.9398], ["Si", 0.9923, 0.9862, 0.9297], ["O", 0.6782, 0.6812, 0.797], ["O", 0.2344, 0.6418, 0.9101], ["Si", 0.6125, 0.9021, 0.8369], ["O", 0.728, 0.0172, 0.6981], ["Si", 0.8259, 0.1879, 0.6957], ["N", 0.0286, 0.0439, 0.7369], ["O", 0.5003, 0.103, 0.7347], ["O", 0.5348, 0.8103, 0.8095], ["Si", 0.7601, 0.4126, 0.8965], ["O", 0.6895, 0.0133, 0.9238], ["N", 0.3439, 0.9124, 0.9013], ["O", 0.8862, 0.2066, 0.6172], ["O", 0.8378, 0.5623, 0.7857], ["O", 0.0986, 0.0429, 0.6739], ["N", 0.4782, 0.6672, 0.7617], ["O", 0.2874, 0.2466, 0.7288], ["O", 0.8305, 0.8747, 0.9204], ["Si", 0.77, 0.6503, 0.7736], ["O", 0.0213, 0.0255, 0.6185], ["Si", 0.1213, 0.4459, 0.7819], ["O", 0.7833, 0.2324, 0.6673], ["Nb", 0.6637, 0.1526, 0.9401], ["O", 0.697, 0.3417, 0.7577], ["N", 0.2769, 0.5583, 0.6667], ["Si", 0.6389, 0.1545, 0.8185], ["O", 0.6667, 0.5025, 0.8366], ["O", 0.9855, 0.005, 0.9628], ["N", 0.3358, 0.3286, 0.9156], ["O", 0.5209, 0.9873, 0.6208], ["O", 0.7314, 0.3528, 0.9621], ["Nb", 0.173, 0.1357, 0.6398], ["Si", 0.4556, 0.2876, 0.904], ["O", 0.2616, 0.7831, 0.6718], ["Si", 0.2824, 0.5046, 0.8367], ["N", 0.5007, 0.9166, 0.8598], ["Nb", 0.3896, 0.0341, 0.767], ["O", 0.0214, 0.3741, 0.9227], ["O", 0.1301, 0.7797, 0.6192], ["O", 0.8679, 0.5241, 0.9187], ["O", 0.1251, 0.9633, 0.9224], ["N", 0.0712, 0.0614, 0.8609], ["O", 0.712, 0.0643, 0.8267], ["O", 0.6455, 0.8186, 0.9611], ["N", 0.6362, 0.8164, 0.6192], ["O", 0.3689, 0.8512, 0.7617], ["Nb", 0.7745, 0.7065, 0.846], ["O", 0.2051, 0.5831, 0.7626], ["Si", 0.557, 0.6293, 0.7348], ["Si", 0.705, 0.3819, 0.8402], ["O", 0.5155, 0.8208, 0.6689], ["O", 0.2275, 0.3697, 0.8576], ["O", 0.4174, 0.5426, 0.8164], ["N", 0.4991, 0.0388, 0.9601]]}, "structure_after_r2scan": {"lattice_angstrom": [[9.567, 5.524, 0.0], [-9.567, 5.524, 0.0], [0.0, 0.0, 48.258]], "sites_fractional": [["Ga", 0.0059, 0.4981, 0.5791], ["Ga", 0.1636, 0.8286, 0.5821], ["Ga", 0.9998, 0.0015, 0.5804], ["Ga", 0.1675, 0.3326, 0.5833], ["Ga", 0.3344, 0.6705, 0.5806], ["Ga", 0.3334, 0.1622, 0.5822], ["Ga", 0.4995, 0.4996, 0.5811], ["Ga", 0.6644, 0.8317, 0.5803], ["Ga", 0.5035, 0.001, 0.5825], ["Ga", 0.6731, 0.3357, 0.5827], ["Ga", 0.8341, 0.6661, 0.581], ["Ga", 0.8362, 0.1681, 0.5811], ["N", 0.1695, 0.6683, 0.567], ["N", 0.3332, 0.9959, 0.5694], ["N", 0.1701, 0.1687, 0.5683], ["N", 0.3318, 0.5007, 0.5692], ["N", 0.5002, 0.8347, 0.5671], ["N", 0.5009, 0.3312, 0.5696], ["N", 0.6665, 0.6652, 0.5674], ["N", 0.832, 0.9983, 0.5681], ["N", 0.6671, 0.166, 0.5683], ["N", 0.8397, 0.504, 0.5676], ["N", 0.0005, 0.8345, 0.5685], ["N", 0.0055, 0.3314, 0.5668], ["Ga", 0.1672, 0.6672, 0.5272], ["Ga", 0.3335, 0.9991, 0.5284], ["Ga", 0.1676, 0.1679, 0.528], ["Ga", 0.3323, 0.4997, 0.5281], ["Ga", 0.5, 0.834, 0.5273], ["Ga", 0.5004, 0.3328, 0.5284], ["Ga", 0.6667, 0.6666, 0.5274], ["Ga", 0.833, 0.0, 0.5277], ["Ga", 0.6666, 0.1664, 0.5281], ["Ga", 0.834, 0.5006, 0.5276], ["Ga", 0.0001, 0.8333, 0.5279], ["Ga", 0.0013, 0.3328, 0.5272], ["N", 0.0, 0.5, 0.5143], ["N", 0.1667, 0.8333, 0.5143], ["N", 0.0, 0.0, 0.5143], ["N", 0.1667, 0.3333, 0.5143], ["N", 0.3333, 0.6667, 0.5143], ["N", 0.3333, 0.1667, 0.5143], ["N", 0.5, 0.5, 0.5143], ["N", 0.6667, 0.8333, 0.5143], ["N", 0.5, 0.0, 0.5143], ["N", 0.6667, 0.3333, 0.5143], ["N", 0.8333, 0.6667, 0.5143], ["N", 0.8333, 0.1667, 0.5143], ["Ga", 0.0, 0.5, 0.4738], ["Ga", 0.1667, 0.8333, 0.4738], ["Ga", 0.0, 0.0, 0.4738], ["Ga", 0.1667, 0.3333, 0.4738], ["Ga", 0.3333, 0.6667, 0.4738], ["Ga", 0.3333, 0.1667, 0.4738], ["Ga", 0.5, 0.5, 0.4738], ["Ga", 0.6667, 0.8333, 0.4738], ["Ga", 0.5, 0.0, 0.4738], ["Ga", 0.6667, 0.3333, 0.4738], ["Ga", 0.8333, 0.6667, 0.4738], ["Ga", 0.8333, 0.1667, 0.4738], ["N", 0.1667, 0.6667, 0.4605], ["N", 0.3333, 1.0, 0.4605], ["N", 0.1667, 0.1667, 0.4605], ["N", 0.3333, 0.5, 0.4605], ["N", 0.5, 0.8333, 0.4605], ["N", 0.5, 0.3333, 0.4605], ["N", 0.6667, 0.6667, 0.4605], ["N", 0.8333, 1.0, 0.4605], ["N", 0.6667, 0.1667, 0.4605], ["N", 0.8333, 0.5, 0.4605], ["N", 0.0, 0.8333, 0.4605], ["N", 1.0, 0.3333, 0.4605], ["Ga", 0.1667, 0.6667, 0.42], ["Ga", 0.3333, 1.0, 0.42], ["Ga", 0.1667, 0.1667, 0.42], ["Ga", 0.3333, 0.5, 0.42], ["Ga", 0.5, 0.8333, 0.42], ["Ga", 0.5, 0.3333, 0.42], ["Ga", 0.6667, 0.6667, 0.42], ["Ga", 0.8333, 1.0, 0.42], ["Ga", 0.6667, 0.1667, 0.42], ["Ga", 0.8333, 0.5, 0.42], ["Ga", 0.0, 0.8333, 0.42], ["Ga", 1.0, 0.3333, 0.42], ["N", 0.0, 0.5, 0.4067], ["N", 0.1667, 0.8333, 0.4067], ["N", 0.0, 0.0, 0.4067], ["N", 0.1667, 0.3333, 0.4067], ["N", 0.3333, 0.6667, 0.4067], ["N", 0.3333, 0.1667, 0.4067], ["N", 0.5, 0.5, 0.4067], ["N", 0.6667, 0.8333, 0.4067], ["N", 0.5, 0.0, 0.4067], ["N", 0.6667, 0.3333, 0.4067], ["N", 0.8333, 0.6667, 0.4067], ["N", 0.8333, 0.1667, 0.4067], ["Ga", 0.0, 0.5, 0.3661], ["Ga", 0.1667, 0.8333, 0.3661], ["Ga", 0.0, 0.0, 0.3661], ["Ga", 0.1667, 0.3333, 0.3661], ["Ga", 0.3333, 0.6667, 0.3661], ["Ga", 0.3333, 0.1667, 0.3661], ["Ga", 0.5, 0.5, 0.3661], ["Ga", 0.6667, 0.8333, 0.3661], ["Ga", 0.5, 0.0, 0.3661], ["Ga", 0.6667, 0.3333, 0.3661], ["Ga", 0.8333, 0.6667, 0.3661], ["Ga", 0.8333, 0.1667, 0.3661], ["N", 0.1667, 0.6667, 0.3529], ["N", 0.3333, 1.0, 0.3529], ["N", 0.1667, 0.1667, 0.3529], ["N", 0.3333, 0.5, 0.3529], ["N", 0.5, 0.8333, 0.3529], ["N", 0.5, 0.3333, 0.3529], ["N", 0.6667, 0.6667, 0.3529], ["N", 0.8333, 1.0, 0.3529], ["N", 0.6667, 0.1667, 0.3529], ["N", 0.8333, 0.5, 0.3529], ["N", 0.0, 0.8333, 0.3529], ["N", 1.0, 0.3333, 0.3529], ["H", 0.3333, 1.0, 0.3317], ["H", 0.1667, 0.1667, 0.3317], ["H", 0.3333, 0.5, 0.3317], ["H", 0.5, 0.8333, 0.3317], ["H", 0.6667, 0.6667, 0.3317], ["H", 0.6667, 0.1667, 0.3317], ["H", 0.8333, 0.5, 0.3317], ["H", 0.0, 0.8333, 0.3317], ["H", 1.0, 0.3333, 0.3317], ["Ga", 0.9996, 0.5054, 0.0035], ["Ga", 0.1682, 0.8345, 0.9998], ["Ga", 0.9978, 0.9995, 0.9997], ["Ga", 0.1646, 0.336, 1.0], ["Ga", 0.3328, 0.6651, 0.0022], ["Ga", 0.3282, 0.1663, 1.0], ["Ga", 0.4942, 0.4963, 0.9996], ["Ga", 0.6623, 0.8321, 0.9981], ["Ga", 0.4938, 0.9992, 0.9982], ["Ga", 0.6681, 0.333, 0.001], ["Ga", 0.8291, 0.6663, 0.0008], ["Ga", 0.8359, 0.1669, 0.9998], ["N", 0.1667, 0.6698, 0.0144], ["N", 0.3309, 0.0022, 0.0135], ["N", 0.162, 0.1678, 0.0137], ["N", 0.3307, 0.4981, 0.0146], ["N", 0.4981, 0.8356, 0.0127], ["N", 0.5005, 0.3308, 0.0128], ["N", 0.6612, 0.6653, 0.0125], ["N", 0.8293, 0.9983, 0.0127], ["N", 0.6673, 0.1648, 0.0122], ["N", 0.831, 0.4999, 0.0148], ["N", 0.9992, 0.8326, 0.0125], ["N", 0.9983, 0.3359, 0.0132], ["Ga", 0.1673, 0.6681, 0.0545], ["Ga", 0.3334, 0.0006, 0.0536], ["Ga", 0.166, 0.1668, 0.0537], ["Ga", 0.333, 0.4993, 0.0543], ["Ga", 0.5005, 0.8345, 0.0533], ["Ga", 0.4998, 0.3329, 0.0535], ["Ga", 0.6654, 0.6666, 0.0533], ["Ga", 0.8325, 0.9993, 0.0533], ["Ga", 0.6666, 0.1658, 0.0533], ["Ga", 0.8326, 0.5, 0.0547], ["Ga", 0.0005, 0.8336, 0.0534], ["Ga", 0.0001, 0.333, 0.054], ["N", 0.0, 0.5, 0.0671], ["N", 0.1667, 0.8333, 0.0671], ["N", 0.0, 0.0, 0.0671], ["N", 0.1667, 0.3333, 0.0671], ["N", 0.3333, 0.6667, 0.0671], ["N", 0.3333, 0.1667, 0.0671], ["N", 0.5, 0.5, 0.0671], ["N", 0.6667, 0.8333, 0.0671], ["N", 0.5, 0.0, 0.0671], ["N", 0.6667, 0.3333, 0.0671], ["N", 0.8333, 0.6667, 0.0671], ["N", 0.8333, 0.1667, 0.0671], ["Ga", 0.0, 0.5, 0.1076], ["Ga", 0.1667, 0.8333, 0.1076], ["Ga", 0.0, 0.0, 0.1076], ["Ga", 0.1667, 0.3333, 0.1076], ["Ga", 0.3333, 0.6667, 0.1076], ["Ga", 0.3333, 0.1667, 0.1076], ["Ga", 0.5, 0.5, 0.1076], ["Ga", 0.6667, 0.8333, 0.1076], ["Ga", 0.5, 0.0, 0.1076], ["Ga", 0.6667, 0.3333, 0.1076], ["Ga", 0.8333, 0.6667, 0.1076], ["Ga", 0.8333, 0.1667, 0.1076], ["N", 0.1667, 0.6667, 0.1209], ["N", 0.3333, 1.0, 0.1209], ["N", 0.1667, 0.1667, 0.1209], ["N", 0.3333, 0.5, 0.1209], ["N", 0.5, 0.8333, 0.1209], ["N", 0.5, 0.3333, 0.1209], ["N", 0.6667, 0.6667, 0.1209], ["N", 0.8333, 1.0, 0.1209], ["N", 0.6667, 0.1667, 0.1209], ["N", 0.8333, 0.5, 0.1209], ["N", 0.0, 0.8333, 0.1209], ["N", 1.0, 0.3333, 0.1209], ["Ga", 0.1667, 0.6667, 0.1615], ["Ga", 0.3333, 1.0, 0.1615], ["Ga", 0.1667, 0.1667, 0.1615], ["Ga", 0.3333, 0.5, 0.1615], ["Ga", 0.5, 0.8333, 0.1615], ["Ga", 0.5, 0.3333, 0.1615], ["Ga", 0.6667, 0.6667, 0.1615], ["Ga", 0.8333, 1.0, 0.1615], ["Ga", 0.6667, 0.1667, 0.1615], ["Ga", 0.8333, 0.5, 0.1615], ["Ga", 0.0, 0.8333, 0.1615], ["Ga", 1.0, 0.3333, 0.1615], ["N", 0.0, 0.5, 0.1747], ["N", 0.1667, 0.8333, 0.1747], ["N", 0.0, 0.0, 0.1747], ["N", 0.1667, 0.3333, 0.1747], ["N", 0.3333, 0.6667, 0.1747], ["N", 0.3333, 0.1667, 0.1747], ["N", 0.5, 0.5, 0.1747], ["N", 0.6667, 0.8333, 0.1747], ["N", 0.5, 0.0, 0.1747], ["N", 0.6667, 0.3333, 0.1747], ["N", 0.8333, 0.6667, 0.1747], ["N", 0.8333, 0.1667, 0.1747], ["Ga", 0.0, 0.5, 0.2153], ["Ga", 0.1667, 0.8333, 0.2153], ["Ga", 0.0, 0.0, 0.2153], ["Ga", 0.1667, 0.3333, 0.2153], ["Ga", 0.3333, 0.6667, 0.2153], ["Ga", 0.3333, 0.1667, 0.2153], ["Ga", 0.5, 0.5, 0.2153], ["Ga", 0.6667, 0.8333, 0.2153], ["Ga", 0.5, 0.0, 0.2153], ["Ga", 0.6667, 0.3333, 0.2153], ["Ga", 0.8333, 0.6667, 0.2153], ["Ga", 0.8333, 0.1667, 0.2153], ["N", 0.1667, 0.6667, 0.2285], ["N", 0.3333, 1.0, 0.2285], ["N", 0.1667, 0.1667, 0.2285], ["N", 0.3333, 0.5, 0.2285], ["N", 0.5, 0.8333, 0.2285], ["N", 0.5, 0.3333, 0.2285], ["N", 0.6667, 0.6667, 0.2285], ["N", 0.8333, 1.0, 0.2285], ["N", 0.6667, 0.1667, 0.2285], ["N", 0.8333, 0.5, 0.2285], ["N", 0.0, 0.8333, 0.2285], ["N", 1.0, 0.3333, 0.2285], ["H", 0.3333, 1.0, 0.2497], ["H", 0.1667, 0.1667, 0.2497], ["H", 0.3333, 0.5, 0.2497], ["H", 0.5, 0.8333, 0.2497], ["H", 0.6667, 0.6667, 0.2497], ["H", 0.6667, 0.1667, 0.2497], ["H", 0.8333, 0.5, 0.2497], ["H", 0.0, 0.8333, 0.2497], ["H", 1.0, 0.3333, 0.2497], ["Si", 0.496, 0.8364, 0.6312], ["O", 0.4258, 0.4819, 0.7182], ["Nb", 0.3521, 0.457, 0.6521], ["O", 0.6619, 0.81, 0.8506], ["N", 0.0202, 0.1386, 0.9156], ["O", 0.8061, 0.6746, 0.619], ["O", 0.5255, 0.3113, 0.7113], ["O", 0.7995, 0.4197, 0.8645], ["N", 0.9698, 0.214, 0.6965], ["Si", 0.8408, 0.509, 0.9512], ["O", 0.5001, 0.5182, 0.6192], ["O", 0.8927, 0.7759, 0.7656], ["O", 0.1393, 0.4731, 0.8155], ["Nb", 0.166, 0.2059, 0.8823], ["O", 0.2123, 0.3223, 0.6229], ["O", 0.2317, 0.1771, 0.8145], ["Nb", 0.3901, 0.7633, 0.8872], ["Si", 0.3281, 0.6999, 0.6839], ["Nb", 0.2898, 0.9797, 0.9343], ["O", 0.4403, 0.4465, 0.9639], ["O", 0.1492, 0.3209, 0.7744], ["Nb", 0.359, 0.0151, 0.8643], ["N", 0.1796, 0.9826, 0.7653], ["O", 0.5952, 0.4025, 0.8955], ["O", 0.7156, 0.2539, 0.9066], ["O", 0.3457, 0.7073, 0.6198], ["Si", 0.004, 0.9358, 0.7615], ["O", 0.4677, 0.1724, 0.9234], ["N", 0.3339, 0.1709, 0.8772], ["Si", 0.667, 0.8562, 0.9293], ["O", 0.5323, 0.7581, 0.9086], ["O", 0.293, 0.6326, 0.9654], ["O", 0.3066, 0.1248, 0.6207], ["O", 0.915, 0.8022, 0.8264], ["Si", 0.3859, 0.3269, 0.7077], ["O", 0.9632, 0.5332, 0.6598], ["O", 0.6511, 0.5812, 0.7479], ["Si", 0.4998, 0.6572, 0.7959], ["O", 0.4001, 0.2195, 0.7723], ["O", 0.8155, 0.6266, 0.9639], ["Nb", 0.129, 0.6438, 0.6428], ["O", 0.5341, 0.5722, 0.6673], ["O", 0.6061, 0.75, 0.7151], ["O", 0.8046, 0.6837, 0.8783], ["Si", 0.3274, 0.6907, 0.7509], ["Si", 0.6519, 0.8505, 0.6888], ["O", 0.9947, 0.5317, 0.9633], ["O", 0.7412, 0.2448, 0.7158], ["N", 0.7237, 0.3077, 0.8115], ["N", 0.729, 0.3585, 0.6191], ["O", 0.289, 0.1682, 0.9623], ["Si", 0.6087, 0.2471, 0.7285], ["Si", 0.7942, 0.3917, 0.7813], ["Nb", 0.8586, 0.3415, 0.6374], ["Nb", 0.151, 0.531, 0.9409], ["O", 0.4767, 0.05, 0.8002], ["Si", 0.3049, 0.3181, 0.9497], ["O", 0.3373, 0.6981, 0.7171], ["O", 0.0098, 0.0244, 0.79], ["O", 0.3157, 0.6213, 0.8591], ["Nb", 0.2202, 0.1887, 0.7763], ["O", 0.7525, 0.8247, 0.6689], ["N", 0.3082, 0.2982, 0.6753], ["Nb", 0.0844, 0.9891, 0.8285], ["N", 0.2171, 0.9301, 0.84], ["O", 0.1983, 0.846, 0.9617], ["O", 0.9365, 0.3856, 0.7769], ["Nb", 0.6709, 0.686, 0.6388], ["O", 0.0574, 0.4874, 0.6157], ["N", 0.1551, 0.3347, 0.9593], ["O", 0.8527, 0.1844, 0.9599], ["O", 0.5572, 0.1931, 0.8473], ["Nb", 0.0731, 0.1301, 0.7053], ["Si", 0.9978, 0.2358, 0.9397], ["Si", 0.9769, 0.979, 0.9297], ["O", 0.6561, 0.6694, 0.7972], ["O", 0.218, 0.6306, 0.91], ["Si", 0.5844, 0.8869, 0.8367], ["O", 0.6992, 0.0035, 0.699], ["Si", 0.8007, 0.1724, 0.6945], ["N", 0.9787, 0.006, 0.7333], ["O", 0.4835, 0.0874, 0.7351], ["O", 0.5066, 0.7949, 0.8093], ["Si", 0.7442, 0.4049, 0.8959], ["O", 0.6734, 0.0074, 0.9243], ["N", 0.322, 0.8992, 0.9013], ["O", 0.8799, 0.2051, 0.6172], ["O", 0.8113, 0.5445, 0.7864], ["O", 0.0933, 0.032, 0.6731], ["N", 0.4553, 0.6531, 0.7619], ["O", 0.2543, 0.2263, 0.7283], ["O", 0.8149, 0.8684, 0.9202], ["Si", 0.7524, 0.6407, 0.7744], ["O", 0.0173, 0.0271, 0.6183], ["Si", 0.1, 0.4324, 0.7824], ["O", 0.7557, 0.2116, 0.6658], ["Nb", 0.6482, 0.1486, 0.9398], ["O", 0.6781, 0.3263, 0.7574], ["N", 0.2578, 0.5496, 0.666], ["Si", 0.6119, 0.1389, 0.8191], ["O", 0.6432, 0.4893, 0.8367], ["O", 0.9719, 0.9954, 0.9629], ["N", 0.3221, 0.3203, 0.9152], ["O", 0.5124, 0.9806, 0.6209], ["O", 0.7207, 0.3484, 0.9619], ["Nb", 0.1688, 0.1336, 0.6403], ["Si", 0.4393, 0.2773, 0.9032], ["O", 0.2467, 0.7755, 0.6721], ["Si", 0.2626, 0.4925, 0.8368], ["N", 0.4742, 0.9058, 0.8594], ["Nb", 0.3692, 0.0199, 0.7666], ["O", 0.0066, 0.3672, 0.9227], ["O", 0.122, 0.7714, 0.6188], ["O", 0.8522, 0.5174, 0.918], ["O", 0.111, 0.9596, 0.9215], ["N", 0.0432, 0.0525, 0.8606], ["O", 0.686, 0.0482, 0.8264], ["O", 0.6315, 0.8117, 0.9611], ["N", 0.6268, 0.8102, 0.6195], ["O", 0.3427, 0.8362, 0.7615], ["Nb", 0.7483, 0.6933, 0.846], ["O", 0.1807, 0.5687, 0.7627], ["Si", 0.5361, 0.6159, 0.7352], ["Si", 0.6816, 0.3684, 0.8402], ["O", 0.4981, 0.8096, 0.6687], ["O", 0.21, 0.3569, 0.8574], ["O", 0.3961, 0.5272, 0.8164], ["N", 0.482, 0.0334, 0.96]]}, "definitions": "The barrier for holes is the channel's valence edge less the insulator's, and that for electrons is the insulator's conduction edge less the channel's. By our own rule, the glass's valence edge passes over one filled level for every 20 anions, which in oxides usually puts it 0.2 to 0.7 eV under the highest, and with nitrogen can put it further. Its conduction edge passes over up to as many empty levels that are spread over fewer than ten atoms.", "run_times": ["r²SCAN and HSE06 on the channel's crystal (4 atoms): 11 s on 16 vCPUs (Intel Xeon).", "melt, quench and vibrations of the glass with PET-MAD, 6 runs (111 atoms): 1,052 to 2,644 s each on 4 vCPUs (AMD EPYC, Intel Xeon).", "r²SCAN relaxation of the glass in the DFT code, 6 runs (111 atoms): 188 to 698 s each on 16 vCPUs (AMD EPYC).", "levels of the glass in the DFT code, once with HSE06 and twice with dielectric-dependent PBE0, 6 runs (111 atoms): 223 to 380 s each on 16 vCPUs (AMD EPYC).", "melt and quench of the insulator on the channel with PET-MAD, 10 runs (296 atoms): 848 to 4,477 s each on 16 vCPUs (AMD EPYC, Intel Xeon).", "r²SCAN relaxation of the stack in the DFT code, 10 runs (386 atoms): 405 to 995 s each on 16 vCPUs (AMD EPYC, Intel Xeon)."]}